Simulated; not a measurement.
{"formula": "C8H7CoN3OS2", "space_group": "P-1", "property": "band gap", "method": {"name": "HSE06, without phonons or spin–orbit coupling", "program": "dft", "known_error": "In our tests on 44 magnetic insulators of 3d metals, HSE06 missed the measured gap, mostly an edge of absorption, by 0.7 eV on average, and was usually too wide."}, "notes": ["Whether the gap is direct is judged in the zone of the magnetic cell, which is twice as large as the crystal's primitive cell and folds its bands.", "Excitations within a partly filled d shell can absorb light far below this gap.", "The remaining notes are on the crystal's structure and ground state.", "r²SCAN+rVV10 can choose the wrong magnetic order, or give one to a crystal that really has none."], "caution": "The crystal's structure or ground state is in some doubt; see the notes after the results.", "values": {"band_gap_eV": 3.5, "gap_type": "indirect, but nearly direct", "least_direct_gap_eV": 3.51}, "structure": {"cell": {"a": 7.673, "b": 8.238, "c": 10.302, "alpha": 61.61, "beta": 64.96, "gamma": 75.07}, "sites": [["Co", "2i", 0.1196, 0.1543, -0.0094], ["C", "2i", 0.0838, 0.7541, 0.3604], ["C", "2i", 0.1672, 0.5761, 0.8356], ["C", "2i", 0.1754, 0.6203, 0.4597], ["C", "2i", 0.2369, 0.6233, 0.1765], ["C", "2i", 0.2997, 0.4812, 0.4194], ["C", "2i", 0.3305, 0.4881, 0.2734], ["C", "2i", 0.3907, 0.3275, 0.5292], ["C", "2i", 0.4783, 0.0424, 0.1359], ["O", "2i", 0.0189, 0.8825, 0.1305], ["N", "2i", 0.1136, 0.7515, 0.2225], ["N", "2i", 0.1514, 0.4245, 0.8619], ["N", "2i", 0.3707, 0.0389, 0.8914], ["H", "2i", 0.0153, 0.1355, 0.6155], ["H", "2i", 0.1451, 0.6232, 0.5712], ["H", "2i", 0.253, 0.6361, 0.0626], ["H", "2i", 0.3826, 0.3581, 0.6235], ["H", "2i", 0.3171, 0.2007, 0.5855], ["H", "2i", 0.4264, 0.3852, 0.2346], ["H", "2i", 0.4595, 0.7051, 0.5338], ["S", "2i", 0.1914, 0.7855, 0.8008], ["S", "2i", 0.2683, 0.1562, 0.1726]], "relaxed_in": "r²SCAN+rVV10", "starting_structure": "a measured one from the Crystallography Open Database"}, "ground_state": {"method": "r²SCAN+rVV10", "program": "dft", "energy_above_hull_meV_per_atom": 324, "band_gap_eV": 1.45, "magnetic_order": "antiferromagnetic"}, "notes_on_the_results": {"notes": ["The remaining notes are on the crystal's structure and ground state.", "The crystal's relaxation moved far from the starting structure.", "Its volume ends 7% smaller and its cell's c ends 7% longer than in the measured structure from which it began. The calculation leaves out thermal and zero-point expansion."]}, "run_times": {"this_property": ["HSE06 single point with band energies (88 atoms, 6 k-points, bands at 6 k-points, spin-polarised): 2.3 min on 32 vCPUs (AMD EPYC)."]}}